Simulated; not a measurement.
{"series": "the passivants of one O vacancy (at O145, a vacancy of O) in a stack of orthorhombic Hf₀.₅Zr₀.₅O₂(100) on amorphous SiO₂, by the passivant", "what_changes": "the passivant", "about": "These values are gathered from the members' own records, and the series may have further members that aren't given here. A pair of members is compared in the methods that have both. The methods disagree on it if two put it in opposite orders, each by more than any stated margin, and it's otherwise too close to tell if one is within that margin. Signs are counted likewise. A percentage is null where the mean size is within the margin. Agreement between methods doesn't show that they're right.", "quantities": [{"quantity": "the binding energy against the free atoms or radicals, in eV, with the Fermi level at mid-gap in orthorhombic Hf₀.₅Zr₀.₅O₂", "methods_and_checks": ["Plane-wave PAW DFT, with waves that fade out about a cutoff of 510 eV and end at 561, the one k-point (¼, ¼, ¼) and 0.01 eV of Gaussian smearing. The meta-GGA r²SCAN and the screened hybrid HSE06 each relaxed all the atoms, at a fixed lattice. The learned potential PET-MAD proposed the forms. Each defect is in its lowest held charge, and a group such as OH is whole unless a note says otherwise. A layer's band edges are calculated apart, in the same functional on a k-mesh, and lined up by the potential at its inner atoms. They are the bulk material's, and lack a thin layer's confinement, though a monolayer's are those of the lone sheet. A crystal's have r²SCAN's shift from spin–orbit coupling, which nothing else has, and a glass's lie in the tails of its bands. Against 10 measured activation energies of H₂'s reaction with dangling bonds and of the H's loss, with zero-point terms, HSE06 was 0.35 eV off on average (16% of their size). That missed our marks, but beat predicting no change between like cases. The others' mean misses were: HISS 0.36 eV (17%), r²SCAN 0.39 eV (18%). At the Si and Ge of a channel, its barriers counted from H₂ in the gas were on average 0.33 eV too low (21%), and its energies to free an H atom 0.48 eV too high (18%). Some of the measured barriers count from H₂ dissolved in the oxide, which could move that first error by 0.1 eV (6%) either way. Those are all in Si, SiGe, SiC or SiO₂, and no other material's, passivant's or step's energy was checked. r²SCAN's anharmonic X–H stretches were on average 2.6% from 12 measured ones, some of them on free surfaces. That failed our check, as it did no better between like cases than predicting no change. Against 10 measured levels of dangling bonds at Si and SiC under SiO₂, HSE06 was 0.58 eV off on average (28% of the gap). That failed our check, as it did no better between like cases than predicting no change. On Si its +1/0 levels were on average 0.31 eV too low (28%), and its 0/−1 levels 0.13 eV too high (12%). On SiC those of a C adatom over a second-layer C, which may not be the measured centre, were 2.01 eV too high (62%). Against 46 measured levels of main-group defects in bulk crystals, placed in the middle of such stacks' channels, HSE06 gave a value for 43, and was 0.13 eV off on average (7% of the gap). That missed our marks, but beat predicting no change between like cases. Against 24 measured levels of transition metals placed likewise, HSE06 was 0.18 eV off on average (13% of the gap). That passed our check. Against 9 measured levels in insulators, which are less surely assigned, HSE06 gave a value for 7, and was 0.54 eV off on average (8% of the insulator's calculated gap), mostly too low. That missed our marks, but beat predicting no change between like cases. Against 36 measured valence offsets at insulators, HSE06 was 0.73 eV off on average (36% of their size), mostly too low. That missed our marks, but beat predicting no change between like cases. HSE06's isotropic hyperfine couplings were a median of 22% from 9 measured ones. That missed our marks, but beat predicting no change between like cases."], "members": [{"member": "2 H", "note": "At mid-gap HSE06 has the charge +2 when bare, and +4 with the passivant. In HSE06's charge +4 the passivant has left the vacancy's neighbours, and bonds only to O128 and O229. That charge's energies and levels are those of the open vacancy with the passivant beside it. Bare: In HSE06 these atoms have left their sites in the clean stack, by up to 2.1 Å: in charge +2, O135. The energies and levels of such a charge include that rearrangement. With the passivant: In HSE06 these atoms have left their sites in the clean stack, by up to 2.0 Å: in charge +4, O135. The energies and levels of such a charge include that rearrangement.", "HSE06": 4.98, "HISS": 5.31, "r²SCAN": 4.53}, {"member": "F", "note": "At mid-gap HSE06 has the charge +2 when bare, and +1 with the passivant. Bare: In HSE06 these atoms have left their sites in the clean stack, by up to 2.1 Å: in charge +2, O135. The energies and levels of such a charge include that rearrangement. ", "HSE06": 4.01, "HISS": 4.0, "r²SCAN": 4.65}, {"member": "H", "note": "At mid-gap HSE06 has the charge +2 when bare, and +3 with the passivant. In HSE06's charge +3 the passivant has left the vacancy's neighbours, and bonds only to O250. That charge's energies and levels are those of the open vacancy with the passivant beside it. In HSE06's charge 0 the passivant is beyond a covalent bond's length from every atom of the stack. Bare: In HSE06 these atoms have left their sites in the clean stack, by up to 2.1 Å: in charge +2, O135. The energies and levels of such a charge include that rearrangement. With the passivant: In HSE06 these atoms have left their sites in the clean stack, by up to 2.1 Å: in charge +3, O135. The energies and levels of such a charge include that rearrangement. With the passivant: In HSE06's charge +3 the stack has rebonded well beyond the defect, and an atom over 5 Å away has moved by over 1 Å. Its energy and levels include that rearrangement. "}]}, {"quantity": "the energy that passivation takes up, in eV, with atoms exchanged with their elements and the Fermi level at mid-gap in orthorhombic Hf₀.₅Zr₀.₅O₂", "methods_and_checks": ["Plane-wave PAW DFT, with waves that fade out about a cutoff of 510 eV and end at 561, the one k-point (¼, ¼, ¼) and 0.01 eV of Gaussian smearing. The meta-GGA r²SCAN and the screened hybrid HSE06 each relaxed all the atoms, at a fixed lattice. The learned potential PET-MAD proposed the forms. Each defect is in its lowest held charge, and a group such as OH is whole unless a note says otherwise. A layer's band edges are calculated apart, in the same functional on a k-mesh, and lined up by the potential at its inner atoms. They are the bulk material's, and lack a thin layer's confinement, though a monolayer's are those of the lone sheet. A crystal's have r²SCAN's shift from spin–orbit coupling, which nothing else has, and a glass's lie in the tails of its bands. Against 10 measured activation energies of H₂'s reaction with dangling bonds and of the H's loss, with zero-point terms, HSE06 was 0.35 eV off on average (16% of their size). That missed our marks, but beat predicting no change between like cases. The others' mean misses were: HISS 0.36 eV (17%), r²SCAN 0.39 eV (18%). At the Si and Ge of a channel, its barriers counted from H₂ in the gas were on average 0.33 eV too low (21%), and its energies to free an H atom 0.48 eV too high (18%). Some of the measured barriers count from H₂ dissolved in the oxide, which could move that first error by 0.1 eV (6%) either way. Those are all in Si, SiGe, SiC or SiO₂, and no other material's, passivant's or step's energy was checked. r²SCAN's anharmonic X–H stretches were on average 2.6% from 12 measured ones, some of them on free surfaces. That failed our check, as it did no better between like cases than predicting no change. Against 10 measured levels of dangling bonds at Si and SiC under SiO₂, HSE06 was 0.58 eV off on average (28% of the gap). That failed our check, as it did no better between like cases than predicting no change. On Si its +1/0 levels were on average 0.31 eV too low (28%), and its 0/−1 levels 0.13 eV too high (12%). On SiC those of a C adatom over a second-layer C, which may not be the measured centre, were 2.01 eV too high (62%). Against 46 measured levels of main-group defects in bulk crystals, placed in the middle of such stacks' channels, HSE06 gave a value for 43, and was 0.13 eV off on average (7% of the gap). That missed our marks, but beat predicting no change between like cases. Against 24 measured levels of transition metals placed likewise, HSE06 was 0.18 eV off on average (13% of the gap). That passed our check. Against 9 measured levels in insulators, which are less surely assigned, HSE06 gave a value for 7, and was 0.54 eV off on average (8% of the insulator's calculated gap), mostly too low. That missed our marks, but beat predicting no change between like cases. Against 36 measured valence offsets at insulators, HSE06 was 0.73 eV off on average (36% of their size), mostly too low. That missed our marks, but beat predicting no change between like cases. HSE06's isotropic hyperfine couplings were a median of 22% from 9 measured ones. That missed our marks, but beat predicting no change between like cases."], "members": [{"member": "2 H", "note": "At mid-gap HSE06 has the charge +2 when bare, and +4 with the passivant. In HSE06's charge +4 the passivant has left the vacancy's neighbours, and bonds only to O128 and O229. That charge's energies and levels are those of the open vacancy with the passivant beside it. Bare: In HSE06 these atoms have left their sites in the clean stack, by up to 2.1 Å: in charge +2, O135. The energies and levels of such a charge include that rearrangement. With the passivant: In HSE06 these atoms have left their sites in the clean stack, by up to 2.0 Å: in charge +4, O135. The energies and levels of such a charge include that rearrangement.", "r²SCAN": 0.14}, {"member": "F", "note": "At mid-gap HSE06 has the charge +2 when bare, and +1 with the passivant. Bare: In HSE06 these atoms have left their sites in the clean stack, by up to 2.1 Å: in charge +2, O135. The energies and levels of such a charge include that rearrangement. ", "HSE06": -3.23, "HISS": -3.36, "r²SCAN": -3.8}, {"member": "H", "note": "At mid-gap HSE06 has the charge +2 when bare, and +3 with the passivant. In HSE06's charge +3 the passivant has left the vacancy's neighbours, and bonds only to O250. That charge's energies and levels are those of the open vacancy with the passivant beside it. In HSE06's charge 0 the passivant is beyond a covalent bond's length from every atom of the stack. Bare: In HSE06 these atoms have left their sites in the clean stack, by up to 2.1 Å: in charge +2, O135. The energies and levels of such a charge include that rearrangement. With the passivant: In HSE06 these atoms have left their sites in the clean stack, by up to 2.1 Å: in charge +3, O135. The energies and levels of such a charge include that rearrangement. With the passivant: In HSE06's charge +3 the stack has rebonded well beyond the defect, and an atom over 5 Å away has moved by over 1 Å. Its energy and levels include that rearrangement. ", "HSE06": -0.05}]}, {"quantity": "the level +1/0 with the passivant, in eV over the valence edge of orthorhombic Hf₀.₅Zr₀.₅O₂", "methods_and_checks": ["Plane-wave PAW DFT, with waves that fade out about a cutoff of 510 eV and end at 561, the one k-point (¼, ¼, ¼) and 0.01 eV of Gaussian smearing. The meta-GGA r²SCAN and the screened hybrid HSE06 each relaxed all the atoms, at a fixed lattice. The learned potential PET-MAD proposed the forms. Each defect is in its lowest held charge, and a group such as OH is whole unless a note says otherwise. A layer's band edges are calculated apart, in the same functional on a k-mesh, and lined up by the potential at its inner atoms. They are the bulk material's, and lack a thin layer's confinement, though a monolayer's are those of the lone sheet. A crystal's have r²SCAN's shift from spin–orbit coupling, which nothing else has, and a glass's lie in the tails of its bands. Against 10 measured activation energies of H₂'s reaction with dangling bonds and of the H's loss, with zero-point terms, HSE06 was 0.35 eV off on average (16% of their size). That missed our marks, but beat predicting no change between like cases. The others' mean misses were: HISS 0.36 eV (17%), r²SCAN 0.39 eV (18%). At the Si and Ge of a channel, its barriers counted from H₂ in the gas were on average 0.33 eV too low (21%), and its energies to free an H atom 0.48 eV too high (18%). Some of the measured barriers count from H₂ dissolved in the oxide, which could move that first error by 0.1 eV (6%) either way. Those are all in Si, SiGe, SiC or SiO₂, and no other material's, passivant's or step's energy was checked. r²SCAN's anharmonic X–H stretches were on average 2.6% from 12 measured ones, some of them on free surfaces. That failed our check, as it did no better between like cases than predicting no change. Against 10 measured levels of dangling bonds at Si and SiC under SiO₂, HSE06 was 0.58 eV off on average (28% of the gap). That failed our check, as it did no better between like cases than predicting no change. On Si its +1/0 levels were on average 0.31 eV too low (28%), and its 0/−1 levels 0.13 eV too high (12%). On SiC those of a C adatom over a second-layer C, which may not be the measured centre, were 2.01 eV too high (62%). Against 46 measured levels of main-group defects in bulk crystals, placed in the middle of such stacks' channels, HSE06 gave a value for 43, and was 0.13 eV off on average (7% of the gap). That missed our marks, but beat predicting no change between like cases. Against 24 measured levels of transition metals placed likewise, HSE06 was 0.18 eV off on average (13% of the gap). That passed our check. Against 9 measured levels in insulators, which are less surely assigned, HSE06 gave a value for 7, and was 0.54 eV off on average (8% of the insulator's calculated gap), mostly too low. That missed our marks, but beat predicting no change between like cases. Against 36 measured valence offsets at insulators, HSE06 was 0.73 eV off on average (36% of their size), mostly too low. That missed our marks, but beat predicting no change between like cases. HSE06's isotropic hyperfine couplings were a median of 22% from 9 measured ones. That missed our marks, but beat predicting no change between like cases."], "members": [{"member": "2 H", "note": "In HSE06 these two charges are never the lowest together. In HSE06's charge +4 the passivant has left the vacancy's neighbours, and bonds only to O128 and O229. That charge's energies and levels are those of the open vacancy with the passivant beside it. Bare: In HSE06 these atoms have left their sites in the clean stack, by up to 2.1 Å: in charge +2, O135. The energies and levels of such a charge include that rearrangement. With the passivant: In HSE06 these atoms have left their sites in the clean stack, by up to 2.0 Å: in charge +4, O135. The energies and levels of such a charge include that rearrangement.", "HSE06": 3.11, "HISS": 3.83, "TASK": 2.12, "r²SCAN": 2.26}, {"member": "F", "note": "In HSE06 these two charges are never the lowest together. Bare: In HSE06 these atoms have left their sites in the clean stack, by up to 2.1 Å: in charge +2, O135. The energies and levels of such a charge include that rearrangement. ", "HSE06": 6.18, "HISS": 6.95, "TASK": 5.77}, {"member": "H", "note": "In HSE06 these two charges are never the lowest together. In HSE06's charge +3 the passivant has left the vacancy's neighbours, and bonds only to O250. That charge's energies and levels are those of the open vacancy with the passivant beside it. In HSE06's charge 0 the passivant is beyond a covalent bond's length from every atom of the stack. Bare: In HSE06 these atoms have left their sites in the clean stack, by up to 2.1 Å: in charge +2, O135. The energies and levels of such a charge include that rearrangement. With the passivant: In HSE06 these atoms have left their sites in the clean stack, by up to 2.1 Å: in charge +3, O135. The energies and levels of such a charge include that rearrangement. With the passivant: In HSE06's charge +3 the stack has rebonded well beyond the defect, and an atom over 5 Å away has moved by over 1 Å. Its energy and levels include that rearrangement. ", "HSE06": 7.0, "HISS": 7.82, "TASK": 6.96}], "agreement": {"margin": 0.05, "HISS against HSE06": {"on_each_member's_sign": {"agree": 3, "disagree": 0}, "on_each_pair's_order": {"agree": 3, "disagree": 0}, "mean_difference": 0.77, "mean_absolute_difference_as_percent_of_the_mean_size": 14.2, "mean_absolute_difference_in_changes_between_members_as_percent_of_their_mean_size": 2.6}, "TASK against HSE06": {"on_each_member's_sign": {"agree": 3, "disagree": 0}, "on_each_pair's_order": {"agree": 3, "disagree": 0}, "mean_difference": -0.48, "mean_absolute_difference_as_percent_of_the_mean_size": 8.8, "mean_absolute_difference_in_changes_between_members_as_percent_of_their_mean_size": 24.4}}}, {"quantity": "the level +1/−1 with the passivant, in eV over the valence edge of orthorhombic Hf₀.₅Zr₀.₅O₂", "methods_and_checks": ["Plane-wave PAW DFT, with waves that fade out about a cutoff of 510 eV and end at 561, the one k-point (¼, ¼, ¼) and 0.01 eV of Gaussian smearing. The meta-GGA r²SCAN and the screened hybrid HSE06 each relaxed all the atoms, at a fixed lattice. The learned potential PET-MAD proposed the forms. Each defect is in its lowest held charge, and a group such as OH is whole unless a note says otherwise. A layer's band edges are calculated apart, in the same functional on a k-mesh, and lined up by the potential at its inner atoms. They are the bulk material's, and lack a thin layer's confinement, though a monolayer's are those of the lone sheet. A crystal's have r²SCAN's shift from spin–orbit coupling, which nothing else has, and a glass's lie in the tails of its bands. Against 10 measured activation energies of H₂'s reaction with dangling bonds and of the H's loss, with zero-point terms, HSE06 was 0.35 eV off on average (16% of their size). That missed our marks, but beat predicting no change between like cases. The others' mean misses were: HISS 0.36 eV (17%), r²SCAN 0.39 eV (18%). At the Si and Ge of a channel, its barriers counted from H₂ in the gas were on average 0.33 eV too low (21%), and its energies to free an H atom 0.48 eV too high (18%). Some of the measured barriers count from H₂ dissolved in the oxide, which could move that first error by 0.1 eV (6%) either way. Those are all in Si, SiGe, SiC or SiO₂, and no other material's, passivant's or step's energy was checked. r²SCAN's anharmonic X–H stretches were on average 2.6% from 12 measured ones, some of them on free surfaces. That failed our check, as it did no better between like cases than predicting no change. Against 10 measured levels of dangling bonds at Si and SiC under SiO₂, HSE06 was 0.58 eV off on average (28% of the gap). That failed our check, as it did no better between like cases than predicting no change. On Si its +1/0 levels were on average 0.31 eV too low (28%), and its 0/−1 levels 0.13 eV too high (12%). On SiC those of a C adatom over a second-layer C, which may not be the measured centre, were 2.01 eV too high (62%). Against 46 measured levels of main-group defects in bulk crystals, placed in the middle of such stacks' channels, HSE06 gave a value for 43, and was 0.13 eV off on average (7% of the gap). That missed our marks, but beat predicting no change between like cases. Against 24 measured levels of transition metals placed likewise, HSE06 was 0.18 eV off on average (13% of the gap). That passed our check. Against 9 measured levels in insulators, which are less surely assigned, HSE06 gave a value for 7, and was 0.54 eV off on average (8% of the insulator's calculated gap), mostly too low. That missed our marks, but beat predicting no change between like cases. Against 36 measured valence offsets at insulators, HSE06 was 0.73 eV off on average (36% of their size), mostly too low. That missed our marks, but beat predicting no change between like cases. HSE06's isotropic hyperfine couplings were a median of 22% from 9 measured ones. That missed our marks, but beat predicting no change between like cases."], "members": [{"member": "F", "note": "Bare: In HSE06 these atoms have left their sites in the clean stack, by up to 2.1 Å: in charge +2, O135. The energies and levels of such a charge include that rearrangement. ", "HSE06": 4.55, "HISS": 5.3, "TASK": 4.02, "r²SCAN": 3.73}, {"member": "H", "note": "In HSE06's charge +3 the passivant has left the vacancy's neighbours, and bonds only to O250. That charge's energies and levels are those of the open vacancy with the passivant beside it. In HSE06's charge 0 the passivant is beyond a covalent bond's length from every atom of the stack. Bare: In HSE06 these atoms have left their sites in the clean stack, by up to 2.1 Å: in charge +2, O135. The energies and levels of such a charge include that rearrangement. With the passivant: In HSE06 these atoms have left their sites in the clean stack, by up to 2.1 Å: in charge +3, O135. The energies and levels of such a charge include that rearrangement. With the passivant: In HSE06's charge +3 the stack has rebonded well beyond the defect, and an atom over 5 Å away has moved by over 1 Å. Its energy and levels include that rearrangement. ", "HSE06": 4.84, "HISS": 5.57, "TASK": 4.33, "r²SCAN": 4.02}], "agreement": {"margin": 0.05, "HISS against HSE06": {"on_each_member's_sign": {"agree": 2, "disagree": 0}, "on_each_pair's_order": {"agree": 1, "disagree": 0}, "mean_difference": 0.74, "mean_absolute_difference_as_percent_of_the_mean_size": 15.8, "mean_absolute_difference_in_changes_between_members_as_percent_of_their_mean_size": 6.9}, "TASK against HSE06": {"on_each_member's_sign": {"agree": 2, "disagree": 0}, "on_each_pair's_order": {"agree": 1, "disagree": 0}, "mean_difference": -0.52, "mean_absolute_difference_as_percent_of_the_mean_size": 11.1, "mean_absolute_difference_in_changes_between_members_as_percent_of_their_mean_size": 6.9}, "r²SCAN against HSE06": {"on_each_member's_sign": {"agree": 2, "disagree": 0}, "on_each_pair's_order": {"agree": 1, "disagree": 0}, "mean_difference": -0.82, "mean_absolute_difference_as_percent_of_the_mean_size": 17.5, "mean_absolute_difference_in_changes_between_members_as_percent_of_their_mean_size": 0.0}}}, {"quantity": "the level 0/−1 with the passivant, in eV over the valence edge of orthorhombic Hf₀.₅Zr₀.₅O₂", "methods_and_checks": ["Plane-wave PAW DFT, with waves that fade out about a cutoff of 510 eV and end at 561, the one k-point (¼, ¼, ¼) and 0.01 eV of Gaussian smearing. The meta-GGA r²SCAN and the screened hybrid HSE06 each relaxed all the atoms, at a fixed lattice. The learned potential PET-MAD proposed the forms. Each defect is in its lowest held charge, and a group such as OH is whole unless a note says otherwise. A layer's band edges are calculated apart, in the same functional on a k-mesh, and lined up by the potential at its inner atoms. They are the bulk material's, and lack a thin layer's confinement, though a monolayer's are those of the lone sheet. A crystal's have r²SCAN's shift from spin–orbit coupling, which nothing else has, and a glass's lie in the tails of its bands. Against 10 measured activation energies of H₂'s reaction with dangling bonds and of the H's loss, with zero-point terms, HSE06 was 0.35 eV off on average (16% of their size). That missed our marks, but beat predicting no change between like cases. The others' mean misses were: HISS 0.36 eV (17%), r²SCAN 0.39 eV (18%). At the Si and Ge of a channel, its barriers counted from H₂ in the gas were on average 0.33 eV too low (21%), and its energies to free an H atom 0.48 eV too high (18%). Some of the measured barriers count from H₂ dissolved in the oxide, which could move that first error by 0.1 eV (6%) either way. Those are all in Si, SiGe, SiC or SiO₂, and no other material's, passivant's or step's energy was checked. r²SCAN's anharmonic X–H stretches were on average 2.6% from 12 measured ones, some of them on free surfaces. That failed our check, as it did no better between like cases than predicting no change. Against 10 measured levels of dangling bonds at Si and SiC under SiO₂, HSE06 was 0.58 eV off on average (28% of the gap). That failed our check, as it did no better between like cases than predicting no change. On Si its +1/0 levels were on average 0.31 eV too low (28%), and its 0/−1 levels 0.13 eV too high (12%). On SiC those of a C adatom over a second-layer C, which may not be the measured centre, were 2.01 eV too high (62%). Against 46 measured levels of main-group defects in bulk crystals, placed in the middle of such stacks' channels, HSE06 gave a value for 43, and was 0.13 eV off on average (7% of the gap). That missed our marks, but beat predicting no change between like cases. Against 24 measured levels of transition metals placed likewise, HSE06 was 0.18 eV off on average (13% of the gap). That passed our check. Against 9 measured levels in insulators, which are less surely assigned, HSE06 gave a value for 7, and was 0.54 eV off on average (8% of the insulator's calculated gap), mostly too low. That missed our marks, but beat predicting no change between like cases. Against 36 measured valence offsets at insulators, HSE06 was 0.73 eV off on average (36% of their size), mostly too low. That missed our marks, but beat predicting no change between like cases. HSE06's isotropic hyperfine couplings were a median of 22% from 9 measured ones. That missed our marks, but beat predicting no change between like cases."], "members": [{"member": "F", "note": "In HSE06 these two charges are never the lowest together. Bare: In HSE06 these atoms have left their sites in the clean stack, by up to 2.1 Å: in charge +2, O135. The energies and levels of such a charge include that rearrangement. ", "HSE06": 2.91, "HISS": 3.64, "TASK": 2.27}, {"member": "H", "note": "In HSE06 these two charges are never the lowest together. In HSE06's charge +3 the passivant has left the vacancy's neighbours, and bonds only to O250. That charge's energies and levels are those of the open vacancy with the passivant beside it. In HSE06's charge 0 the passivant is beyond a covalent bond's length from every atom of the stack. Bare: In HSE06 these atoms have left their sites in the clean stack, by up to 2.1 Å: in charge +2, O135. The energies and levels of such a charge include that rearrangement. With the passivant: In HSE06 these atoms have left their sites in the clean stack, by up to 2.1 Å: in charge +3, O135. The energies and levels of such a charge include that rearrangement. With the passivant: In HSE06's charge +3 the stack has rebonded well beyond the defect, and an atom over 5 Å away has moved by over 1 Å. Its energy and levels include that rearrangement. ", "HSE06": 2.67, "HISS": 3.31, "TASK": 1.71}], "agreement": {"margin": 0.05, "HISS against HSE06": {"on_each_member's_sign": {"agree": 2, "disagree": 0}, "on_each_pair's_order": {"agree": 1, "disagree": 0}, "mean_difference": 0.685, "mean_absolute_difference_as_percent_of_the_mean_size": 24.6, "mean_absolute_difference_in_changes_between_members_as_percent_of_their_mean_size": 37.5}, "TASK against HSE06": {"on_each_member's_sign": {"agree": 2, "disagree": 0}, "on_each_pair's_order": {"agree": 1, "disagree": 0}, "mean_difference": -0.8, "mean_absolute_difference_as_percent_of_the_mean_size": 28.7, "mean_absolute_difference_in_changes_between_members_as_percent_of_their_mean_size": 133.3}}}]}